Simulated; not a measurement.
{"formula": "Rb6Au2H3Br", "space_group": "C2/m", "property": "Bader charges", "method": {"name": "r²SCAN+rVV10, with Bader's analysis of the density", "program": "our DFT code", "known_error": "In our tests on over 100 crystals, our DFT code's and VASP's mean charges of an element differed by 0.01 e in the median, and by about 0.3 e at most, in perchlorates, where our DFT code's match a calculation with all the electrons."}, "notes": ["A Bader charge is not an oxidation state: in a salt it's usually smaller, and in an alloy it also counts how the atoms share the space.", "Our own script averages the atoms' charges, and gives any maximum of the density on a bond between two like atoms of a non-metal or metalloid to those atoms.", "The values leave out spin–orbit coupling.", "The remaining notes are on the crystal's structure and ground state.", "In our tests on compounds of Rh, Ir, Pd, Pt or Au with oxygen or a halogen, the gap in r²SCAN+rVV10 was typically 30 to 50% narrower than HSE06's, which may itself be too wide."], "caution": "The crystal's structure or ground state is in some doubt; see the notes after the results.", "structure": {"cell": {"a": 19.953, "b": 4.616, "c": 8.807, "beta": 111.37}, "sites": [["Rb", "4i", 0.1501, 0, 0.1692], ["Rb", "4i", 0.1811, 0, 0.6302], ["Rb", "4i", 0.5095, 0, 0.7794], ["Au", "4i", 0.2961, 0, 0.053], ["H", "2a", 0, 0, 0], ["H", "4i", 0.3367, 0, 0.6159], ["Br", "2c", 0, 0, 0.5]], "relaxed_in": "r²SCAN+rVV10", "starting_structure": "a calculated one from the Alexandria database"}, "values": {"mean_charges_e": {"Rb": 0.78, "Au": -0.77, "H": -0.77, "Br": -0.84}, "mean_basin_volumes_Å3": {"Rb": 30.4, "Au": 40.7, "H": 22.3, "Br": 46.8}}, "ground_state": {"method": "r²SCAN+rVV10", "program": "our DFT code", "energy_above_hull_meV_per_atom": 30, "magnetic_order": "none"}, "notes_on_the_results": {"notes": ["The remaining notes are on the crystal's structure and ground state.", "The crystal's relaxation moved far from the starting structure."]}, "run_times": {"this_property": ["Our DFT code, r²SCAN+rVV10 single point with Bader charges (12 atoms, 135 k-points): 12 s on 16 vCPUs (Intel Xeon)."]}}